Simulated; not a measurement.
{"formula": "Sc5PS5", "space_group": "C2/m", "property": "orbital make-up of the electronic states", "method": {"name": "r²SCAN, with Löwdin's projections of the states", "program": "our DFT code", "known_error": "In our tests on 61 crystals, our DFT code and VASP agreed within 0.05 eV on a centre and 1 point on a share nine times in ten, but another choice of orbitals often changes a share by 10 to 60% of itself, and typically moves a centre by 0.1 eV, or by 0.3 for an early metal's d and 0.7 for a metal's p."}, "notes": ["Our DFT code projects the states on free atoms' orbitals, made orthogonal by Löwdin's method, and our own script averages over energy, so counts and shares are approximate.", "A shell's centre is the mean energy of the middle 80% of its filled states, over all its element's atoms, and its marks are the means around their 10% and 90% points. Its count includes its share of the bonds, so a formally empty shell has one too.", "Energies are from the Fermi level, and states are counted down to −17 eV. A shell may have gaps between its marks, so its centre is a mean and needn't be a level. Weight in a distant band can pull a mark far out, and the centre too.", "Densities of states are of both spins, and are converged to about 5%, except beside narrow peaks and in dips. Those at the Fermi level are averaged over about 0.1 eV, so beside a steep edge they take in its tail.", "The rest of the states lies in shells that aren't named, such as most elements' outer s, or in no orbital, as between the atoms. Most metals' empty p shells aren't projected on, so their neighbours' counts and shares take in part of that weight.", "The d shell of Sc is wide enough to take in part of the neighbours' states, so its weight in the filled states and at the Fermi level can be too high."], "values": {"filled_shells": {"Sc 3d": {"electrons_per_atom": 1.8, "centre_eV": null, "lower_mark_eV": null, "upper_mark_eV": -0.4}, "P 3p": {"electrons_per_atom": 4.1, "centre_eV": -3.61, "lower_mark_eV": -5.6, "upper_mark_eV": -2.6}, "S 3p": {"electrons_per_atom": 4.8, "centre_eV": -4.5, "lower_mark_eV": -5.9, "upper_mark_eV": -2.9}}, "states_at_the_fermi_level_per_eV_per_atom": 0.3, "mean_states_per_eV_per_atom_in_ranges_from_the_fermi_level": {"−1.5 to 0 eV": 0.12, "−0.3 to 0 eV": 0.26, "0 to 0.3 eV": 0.33, "0 to 1.5 eV": 0.65}, "shares_at_the_fermi_level_percent": {"Sc 3d": 85, "S 3p": 7, "P 3p": 2, "the rest": 6}, "states_at_the_fermi_level_per_eV_per_atom_of_its_element": {"Sc 3d": 0.57, "P 3p": 0.055, "S 3p": 0.047}}, "structure": {"cell": {"a": 11.688, "b": 5.209, "c": 7.362, "beta": 108.35}, "sites": [["Sc", "2a", 0, 0, 0], ["Sc", "4i", 0.3367, 0, 0.6655], ["Sc", "4i", 0.3406, 0, 0.1738], ["P", "2b", 0, 0.5, 0], ["S", "2d", 0, 0.5, 0.5], ["S", "4i", 0.1698, 0, 0.3327], ["S", "4i", 0.171, 0, 0.8391]], "relaxed_in": "r²SCAN", "starting_structure": "a calculated one from the Alexandria database"}, "ground_state": {"method": "r²SCAN", "program": "our DFT code", "energy_above_hull_meV_per_atom": 0, "magnetic_order": "none"}, "notes_on_the_results": {"notes": ["Part of Sc 3d lies far down, among the s bands, which pull its lower mark down to −9.7 eV, and can pull its centre too, which comes out at −3.88 eV, so neither is given as a value.", "Within 1.5 eV of the Fermi level the density of states, per eV and atom and averaged over about 0.1 eV, is highest (1.26) at +1.40 eV. Unaveraged, it is under 0.002, as in a gap or a very light band, from about −1.83 to −1.18 eV."]}, "run_times": {"this_property": ["Our DFT code, r²SCAN single point with density of states (11 atoms, 320 k-points, 1,960-point k-mesh for the density of states): 48 s on 16 vCPUs (AMD EPYC)."]}}